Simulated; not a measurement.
{"formula": "Cu2MgMn4(PO4)6", "space_group": "C2", "property": "magnetic ground state among collinear orders", "method": {"name": "r²SCAN+U (U = 3 eV on Cu and 1.7 eV on Mn)", "program": "dft", "known_error": "On oxides and halides with a U in our tests, it told rightly whether a magnet has a net moment or is an antiferromagnet in 158 of 184, missed measured ordered moments by 0.3 μB on average, and gave an order to 10 of 11 that really have none. Its competing phases and elements may have used any of our builds. Put on one zero, their energies agreed within 0.13 meV per atom in nine of ten, but about one magnetic run in fifty ended in another state."}, "notes": ["The moments are spins alone, and a site's is that within a sphere whose radius is about 0.4 of its atom's shortest bond.", "A label such as Mn1 counts that element's sites, in the structure's order.", "In our tests on ten oxides and oxychlorides of divalent Cu, the gap in r²SCAN with a U missed measured ones by 0.4 eV on average, and was from 1.0 too narrow to 0.4 too wide.", "Where Cu is beyond divalent, the gap and the moments can be false: r²SCAN with a U gave both to LaCuO₃, whose films are paramagnetic metals (Wang et al., arXiv:2504.07369, 2025)."], "caution": "Some of these results are doubtful; see the notes after them.", "structure": {"cell": {"a": 14.173, "b": 8.47, "c": 9.805, "beta": 129.08}, "sites": [["Cu", "4c", 0.2462, 0, 0.2704], ["Mg", "2a", 0, 0.4732, 0], ["Mn", "4c", 0.1138, 0.0181, 0.4314], ["Mn", "4c", 0.1202, 0.5248, 0.8701], ["P", "2a", 0, 0.7906, 0], ["P", "2b", 0, 0.7242, 0.5], ["P", "4c", 0.1504, 0.3361, 0.2974], ["P", "4c", 0.1579, 0.1749, 0.7735], ["O", "4c", 0.0207, 0.3946, 0.218], ["O", "4c", 0.023, 0.1442, 0.67], ["O", "4c", 0.0433, 0.8226, 0.4192], ["O", "4c", 0.0553, 0.671, 0.9447], ["O", "4c", 0.0964, 0.8887, 0.1576], ["O", "4c", 0.1051, 0.6184, 0.6503], ["O", "4c", 0.1621, 0.3709, 0.1577], ["O", "4c", 0.1659, 0.1553, 0.3291], ["O", "4c", 0.1849, 0.3587, 0.8126], ["O", "4c", 0.2003, 0.1311, 0.6716], ["O", "4c", 0.2214, 0.0929, 0.9537], ["O", "4c", 0.2375, 0.4185, 0.4755]], "relaxed_in": "r²SCAN+U (U = 3 eV on Cu and 1.7 eV on Mn)", "starting_structure": "a calculated one from the Materials Project"}, "values": {"magnetic_order": "ferrimagnetic", "kind_of_order_is_decided_in_this_method": true, "net_moment_μB_per_formula_unit": 14.0, "magnetisation_T": 0.36, "site_moments_μB": {"Cu": -0.75, "Mn1": 3.26, "Mn2": 3.31, "O5": -0.04, "O10": 0.03, "O8": -0.04, "O9": -0.07}, "list_of_orders": [{"order": "the ground state's order (spins opposed in all of the Cu–Mn2 pairs at 2.96 Å, all of the Cu–Mn1 pairs at 3.12 Å and none of the Mn1–Mn1 pairs at 4.20 Å)", "energy_meV_per_magnetic_atom": -4.2}, {"order": "spins opposed in none of the Cu–Mn2 pairs at 2.96 Å, all of the Cu–Mn1 pairs at 3.12 Å and all of the Mn1–Mn1 pairs at 4.20 Å", "energy_meV_per_magnetic_atom": -2.7}, {"order": "spins opposed in half of the Cu–Mn2 pairs at 2.96 Å, half of the Cu–Mn1 pairs at 3.12 Å and all of the Mn1–Mn1 pairs at 4.20 Å", "energy_meV_per_magnetic_atom": -2.2}, {"order": "parallel spins", "energy_meV_per_magnetic_atom": 0}]}, "ground_state": {"method": "r²SCAN+U", "program": "dft", "energy_above_hull_meV_per_atom": 110}, "notes_on_the_results": {"notes": ["By their coarse meshes of k-points, the list's energies can be several meV off.", "The crystal's relaxation began in space group P1 with 37 atoms in the primitive cell, and ended within 0.03 Å of the higher symmetry of space group C2.", "Spins are opposed in all of the Cu–Mn2 pairs at 2.97 Å and in all of the Cu–Mn1 pairs at 3.13 Å.", "This is the lowest state found from 30 collinear starts. The list's distances and energies, per Cu or Mn atom, are from rougher runs with fewer k-points, on the structure relaxed from parallel spins. With the two compared states relaxed and with the full k-points, this state lies 4.4 meV per Cu or Mn atom below parallel spins. The list leaves out further states, from −1.8 up.", "The electrons with a U may settle in several states, and this is the lowest that a search found in this cell."]}}